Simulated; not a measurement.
{"formula": "Li2CaNpS4", "space_group": "I-4m2", "property": "refractive index and optical absorption", "method": {"name": "r²SCAN by independent particles, moved to HSE06's gap, without excitons, local fields, phonons or spin–orbit coupling", "program": "dft", "known_error": "We have no test on magnets, and in our tests on 54 other crystals with direct gaps over 1.2 eV, it missed the refractive index measured below the gap by 3% on average."}, "notes": ["In a magnet one shift for all transitions is crude, and those within an ion's own shell, which colour many such crystals, are missing. Its magnetic order, with its orbitals, has less symmetry than the given structure, and so adds to any difference between polarisations. Domains, or warmth, would average that part out. With Np, spin–orbit coupling could lower the edge by anything from almost nothing to about 1.2 eV, and no value from this spectrum is corrected for that. If p, d or f levels of Np form a band edge, spin–orbit coupling mixes them, which can brighten a weak or forbidden transition, though not one that parity forbids. r²SCAN misplaces the f levels of Np, so the transitions from or to them are unreliable.", "Spin–orbit coupling, which is left out, splits a partly filled f shell, and may change the gap and this spectrum markedly.", "The onsets share the error of HSE06's gap. We have no test on such magnets, and in our tests on four magnetic dioxides of actinides HSE06 missed the measured gap by 0.3 eV on average.", "The remaining notes are on the crystal's structure and ground state.", "A partly filled 5f shell has several states in r²SCAN, and a calculation can end in one that is up to 0.1 eV per atom above the lowest, with another gap and another ranking of the magnetic orders.", "The ground state's moments on neptunium are the spins alone, without the orbital moments that spin–orbit coupling brings. The real moments on neptunium, and their order, may be quite different, or they may vanish.", "r²SCAN puts the filled 5f levels of neptunium too high and the empty ones too low, so the real gap may be much wider than r²SCAN's.", "r²SCAN can choose the wrong magnetic order, or give one to a crystal that really has none."], "caution": "Some of these results are doubtful; see the notes after them.", "values": {"refractive_index_at_long_wavelengths": 2.34, "electronic_permittivity": 5.49, "refractive_index_at_589_nm": 2.53, "refractive_index_at_589_nm_by_polarisation": {"across c": 2.51, "along c": 2.56}, "birefringence_at_long_wavelengths": 0.059, "birefringence_at_589_nm": 0.072, "abbe_number": null, "onset_of_direct_absorption_at_1_per_μm_eV": 2.41, "onset_above_band_gap_eV": 0.06, "onset_of_direct_absorption_at_10_per_μm_eV": 3.29, "direct_absorption_at_589_nm_per_μm": 0, "efficiency_of_an_ideal_solar_cell_0.5_μm_thick_by_direct_absorption_percent": 13.8}, "structure": {"cell": {"a": 5.477, "c": 11.217}, "sites": [["Li", "2a", 0, 0, 0], ["Li", "2c", 0, 0.5, 0.25], ["Ca", "2b", 0, 0, 0.5], ["Np", "2d", 0, 0.5, 0.75], ["S", "4e", 0, 0, 0.2484], ["S", "4f", 0, 0.5, 0.5151]], "relaxed_in": "r²SCAN", "starting_structure": "a calculated one from the Alexandria database"}, "ground_state": {"method": "r²SCAN", "program": "dft", "energy_above_hull_meV_per_atom": 16, "magnetic_order": "antiferromagnetic"}, "notes_on_the_results": {"notes": ["Every transition is moved up by 1.01 eV, which makes the least direct gap 2.35 eV, as in HSE06. That is also its band gap.", "The transition across r²SCAN's least direct gap is forbidden or nearly so: its Kane energy 2|p|²/m is under 0.01 eV. No transition at that point up to 3.0 eV higher has a mean Kane energy of 1 eV.", "The polarisations' onsets lie close together: their spread, from where one reaches 1 per μm to where all do, is 0.03 eV.", "Up to 9 eV, the mean ε₂, smoothed by 0.1 eV, has peaks of 1.3 at 2.8 eV, 3.1 at 3.6 eV, 5.7 at 5.7 eV and 7.1 at 7.9 eV.", "The mean index rises by 0.2148 from 656 to 486 nm, for an Abbe number of 7.1, which doesn't count, since the crystal absorbs at or near those wavelengths.", "Sunlight (AM1.5G) offers 8.2 mA/cm² above the band gap of 2.35 eV, of which a film 500 nm thick on a mirror, with no reflection at its front, absorbs 7.3. With only the radiative loss of a perfect absorber with that gap, a film's efficiency would be 13.8%.", "The order of its spins splits polarisations that the given structure makes alike, so the spread of the onsets is unsure, and the birefringence may owe something to that order.", "The remaining notes are on the crystal's structure and ground state.", "In its magnetic order, a distortion shifts atoms by up to 0.07 Å, which is averaged out in the structure that is given."]}, "run_times": {"this_property": ["HSE06 single point with band energies, 2 runs (16 atoms, 24 k-points, bands at 4 k-points, spin-polarised): 5.7 to 7.8 min each on 16 vCPUs (Intel Xeon).", "PBEsol+U single point, 3 runs (16 atoms, 12 k-points, spin-polarised): 27 to 88 s each on 4 vCPUs (Intel Xeon), summing to 2.7 min.", "PBEsol+U search for the lowest filling of the orbitals (16 atoms, 12 k-points, spin-polarised, light settings): 5.0 min on 4 vCPUs (Intel Xeon).", "r²SCAN single point with independent-particle optics, 2 runs (16 atoms, 120 k-points, spin-polarised): 4.0 min (1 k-point for the optics, 57 empty bands) and 24 min (98 empty bands, k·p interpolation between the k-points) on 16 vCPUs (Intel Xeon).", "Together these used 11 vCPU-hours."]}}